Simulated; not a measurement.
{"material": "amorphous SiO₂/largely crystalline HfO₂ with an oxide layer of 50% Al and 50% Ce, at 10.9×10¹⁴ cations/cm²", "family": "thinner and thicker dipole layers between amorphous silica and largely crystalline hafnia", "design": {"dopant": "Al", "codopant": "Ce", "share": 50, "cations": 12}, "added_cations_1e14_per_cm2": {"Al": 5.44, "Ce": 5.44}, "method": "Learned potentials made this structure. NEP89 quenched the two films, and PET-MAD relaxed them, and then, with every mass set to 25 u, melted the middle of the stack at 5000 K, held it at 3200 K for 4.5 ps, cooled it to 1400 K in 9 ps and then to 100 K, and relaxed it. r²SCAN at 500 eV (PAW, Γ point, dipole correction) then relaxed it for up to 12 steps, towards 0.12 eV/Å. Atoms tagged 0 stayed where the potentials put them, and those tagged 2 moved as one body. The undoped stacks' and crystalline oxides' values were calculated beforehand in the DFT code, with the same PAW files. A threshold shift is the vacuum step of a blank, which is the same stack with a layer of HfO₂, less this stack's. The blank's layer has as many cations as this one. What HSE06 adds to the blank is taken from a blank with eight. No cell was tested for whether bonds still join the silica to the hafnia.", "check_against_measurements": "At this dose the method failed its check. With La, Al and Y, mean shifts from the blank were 0.37 V off, where predicting no shift gives 0.29, though the three came out in the measured order. From the stack with no layer, which wasn't the check's zero, they were 0.20 V off. The measured values were interpolated or scaled from other doses, and the other elements and quantities are unchecked at this one. Measured with Al alone, in other stacks: +40 mV for each 10¹⁴/cm² (Suarez-Segovia et al., IEEE Electron Device Letters), and +0.12 V for 0.56 nm of its oxide (Zheng et al., IEEE Transactions on Electron Devices, 2022). No measured shift was compared for Ce.", "limits": "There is no silicon channel, gate metal or fixed charge, and the layer was put at the interface by hand. The potentials have no explicit long-range electrostatics. PET-MAD's energies favour large dipoles more than r²SCAN's do, so it probably exaggerates differences between layers. The slab's free faces can set its gap. The melt's height is fixed by an assumed volume for each oxide, which the added thickness mostly repeats.", "note": "This is one small glass. Its step scatters from glass to glass by 0.6 to 1.2 V, depending on the layer, so only the mean of many is a prediction. A state's shares are as the DFT code divides it among the atoms, and another division would give other shares.", "zero_of_the_shifts": "The blank only adds HfO₂ to HfO₂, which should shift nothing, yet its vacuum step lies 0.41 ± 0.05 V from that of the stack with no layer, for an unknown cause. So the zero of these shifts is unsure by about that much, and those from the blank were mostly more negative than the measured ones.", "threshold_shift_of_all_cells_V": {"mean": -0.475, "standard_error": 0.065, "cells": 122, "mean_from_the_stack_with_no_layer": -0.058}, "r2SCAN": {"vacuum_step_hafnia_less_silica_eV": -1.128, "slab_gap_eV": 1.684, "highest_filled_state_shares": {"O": 0.96, "Si": 0.01, "Hf": 0.0, "Al": 0.02, "Ce": 0.01}, "lowest_empty_state_shares": {"O": 0.05, "Si": 0.0, "Hf": 0.0, "Al": 0.0, "Ce": 0.95}, "threshold_shift_V": -0.229, "largest_force_left_eV_per_angstrom": 0.094, "dopants": {"Al": {"effective_coordination_number": 4.14, "oxygen_bond_angstrom": 1.787, "share_of_its_oxygens_on_Si": 0.38, "share_of_its_oxygens_on_Hf": 0.38}, "Ce": {"effective_coordination_number": 4.35, "oxygen_bond_angstrom": 2.162, "share_of_its_oxygens_on_Si": 0.14, "share_of_its_oxygens_on_Hf": 0.52}}, "Si_O_Si_bridges": 42, "oxygens_on_one_Si": 12, "O_O_bonds": 0}, "structure_from_the_learned_potentials": {"cell_angstrom": [10.5, 10.5, 30.0], "elements": "O Si O Si O O O Si Si Si Si O O O O O O O Si O O O O O O O O Si Si O O O Si Si Si Si O O O O O Si O Si Si O O Si O O O Si Si Si O O Si O O O O O O O O O O Si Si O O Si O O O O Hf O Hf O Hf O O O O O O O Hf O O O O Hf O Hf Hf Hf Hf Hf O O O O O O O O Hf Hf O O O O O O O O Hf Hf O O Hf O Hf O O Hf O Hf O Hf O O Hf O Hf O Hf Hf O Hf O O Al Al O Ce O O O O Al O O O O Ce Al O O O O O O O Ce Ce O Al O Ce O Ce O O Al", "tags": "111000110111011110001100110111010010110011110001111000000001000001000001122112111111121221121221221122221211112111222112122222222112112122121122111111111111111111111111111111111", "positions_angstrom": [[6.162, 5.565, 16.615], [1.576, 10.482, 11.927], [7.021, 2.571, 10.066], [8.991, 2.382, 6.333], [5.299, 9.043, 7.233], [9.316, 6.219, 5.247], [5.385, 6.022, 11.743], [6.876, 9.315, 12.888], [4.609, 7.704, 7.815], [5.131, 2.596, 13.732], [7.371, 3.007, 11.613], [1.806, 9.368, 9.014], [9.418, 9.768, 7.595], [6.246, 2.388, 12.566], [6.917, 5.655, 9.633], [1.568, 6.762, 10.012], [4.24, 5.087, 9.672], [3.86, 3.095, 8.121], [1.38, 1.75, 6.692], [6.755, 5.609, 5.24], [3.846, 4.124, 16.533], [4.874, 7.532, 9.425], [10.026, 8.776, 5.246], [5.055, 3.831, 5.981], [5.743, 3.668, 14.79], [8.91, 0.841, 9.815], [8.08, 2.36, 7.687], [5.425, 6.124, 10.123], [0.706, 5.354, 10.224], [7.264, 7.771, 12.596], [10.437, 7.407, 7.445], [7.733, 5.647, 14.205], [5.292, 5.45, 5.913], [2.692, 6.386, 6.264], [2.394, 0.389, 9.155], [8.342, 5.941, 8.873], [2.014, 9.869, 17.211], [9.713, 5.448, 9.589], [0.071, 2.704, 6.606], [8.96, 0.892, 5.629], [1.791, 4.271, 9.608], [1.252, 8.339, 10.147], [0.579, 5.071, 11.801], [9.001, 0.68, 11.456], [9.948, 10.167, 6.097], [8.339, 5.241, 7.432], [8.464, 3.611, 5.414], [7.643, 1.487, 8.999], [7.801, 10.199, 11.831], [1.695, 8.866, 11.599], [7.743, 4.549, 11.942], [4.161, 2.634, 6.599], [5.199, 0.071, 7.747], [8.218, 5.172, 5.813], [0.951, 0.298, 6.094], [2.693, 2.35, 5.927], [10.4, 7.28, 5.814], [2.547, 5.174, 7.357], [3.906, 0.121, 8.726], [10.16, 8.532, 9.94], [8.208, 7.57, 8.714], [5.4, 6.366, 7.28], [3.919, 6.022, 5.23], [6.625, 0.3, 8.455], [1.715, 1.569, 8.256], [2.222, 0.832, 10.702], [4.995, 1.237, 6.621], [9.597, 8.398, 8.445], [3.162, 4.442, 8.685], [3.12, 7.67, 7.158], [1.366, 6.71, 5.413], [5.452, 4.09, 16.346], [10.285, 0.579, 15.425], [1.774, 9.744, 24.766], [1.775, 6.246, 24.77], [10.329, 4.555, 18.993], [4.002, 4.681, 20.704], [1.772, 2.744, 24.766], [6.51, 9.662, 18.85], [10.382, 7.776, 18.974], [4.298, 0.772, 20.576], [2.845, 6.369, 20.879], [0.022, 2.78, 21.021], [5.367, 6.328, 21.122], [5.295, 4.696, 19.21], [4.179, 4.497, 22.756], [9.053, 3.267, 16.249], [9.428, 4.502, 22.755], [2.924, 7.995, 24.342], [5.487, 9.583, 21.11], [0.025, 9.676, 21.097], [9.432, 7.994, 22.757], [8.922, 5.896, 17.035], [2.921, 0.995, 24.339], [6.7, 0.997, 22.953], [1.384, 6.226, 19.374], [0.338, 9.744, 23.236], [5.589, 6.246, 23.241], [4.012, 8.099, 20.618], [9.17, 8.122, 20.593], [9.425, 1.001, 22.754], [1.454, 4.497, 22.952], [9.465, 9.748, 24.704], [9.463, 2.749, 24.706], [5.81, 9.498, 16.888], [9.467, 6.246, 24.712], [7.881, 7.892, 18.814], [10.427, 8.327, 16.334], [1.155, 2.772, 19.224], [9.128, 4.581, 20.715], [6.704, 4.498, 22.95], [4.996, 2.782, 20.978], [7.88, 2.875, 21.02], [5.33, 7.796, 18.961], [4.175, 0.996, 22.756], [7.026, 6.246, 24.769], [4.216, 9.747, 24.714], [10.467, 5.609, 14.852], [9.566, 1.481, 17.043], [8.17, 0.997, 24.338], [2.854, 9.71, 21.075], [4.216, 6.244, 24.709], [8.175, 7.995, 24.34], [1.459, 7.996, 22.95], [2.921, 4.494, 24.34], [7.022, 2.748, 24.767], [6.706, 7.995, 22.952], [5.585, 2.747, 23.24], [7.025, 9.745, 24.767], [9.035, 1.221, 20.556], [1.365, 3.662, 14.007], [5.587, 9.745, 23.241], [8.103, 9.922, 20.301], [8.022, 6.355, 20.901], [0.336, 2.747, 23.237], [0.072, 6.192, 21.082], [8.173, 4.497, 24.34], [1.45, 0.996, 22.95], [6.532, 2.971, 19.257], [0.338, 6.247, 23.24], [4.214, 9.961, 18.916], [6.595, 6.293, 19.435], [4.181, 8.002, 22.759], [4.212, 2.746, 24.708], [7.602, 6.222, 15.83], [6.969, 6.062, 12.654], [1.738, 6.05, 17.405], [1.53, 9.868, 19.351], [0.902, 2.64, 17.293], [2.368, 0.129, 13.3], [2.904, 5.895, 14.333], [7.807, 4.678, 19.023], [9.212, 7.629, 17.439], [2.58, 1.496, 19.765], [2.386, 4.304, 19.584], [6.132, 2.995, 17.325], [8.109, 10.457, 17.321], [9.72, 4.275, 13.743], [7.342, 9.553, 15.981], [3.91, 3.298, 12.898], [2.598, 7.915, 19.04], [3.469, 9.103, 15.099], [7.339, 9.896, 14.326], [6.093, 1.037, 19.455], [7.865, 7.907, 16.176], [4.673, 1.244, 14.425], [1.036, 9.493, 15.215], [2.81, 4.979, 12.641], [8.774, 2.215, 12.041], [4.087, 10.228, 13.83], [5.272, 9.556, 12.749], [1.861, 4.583, 15.954], [10.479, 0.281, 12.018], [3.858, 8.628, 17.125], [8.531, 2.349, 18.703], [10.449, 0.925, 19.01], [9.009, 4.282, 17.714]]}, "structure_after_r2SCAN": {"cell_angstrom": [10.5, 10.5, 30.0], "elements": "O Si O Si O O O Si Si Si Si O O O O O O O Si O O O O O O O O Si Si O O O Si Si Si Si O O O O O Si O Si Si O O Si O O O Si Si Si O O Si O O O O O O O O O O Si Si O O Si O O O O Hf O Hf O Hf O O O O O O O Hf O O O O Hf O Hf Hf Hf Hf Hf O O O O O O O O Hf Hf O O O O O O O O Hf Hf O O Hf O Hf O O Hf O Hf O Hf O O Hf O Hf O Hf Hf O Hf O O Al Al O Ce O O O O Al O O O O Ce Al O O O O O O O Ce Ce O Al O Ce O Ce O O Al", "tags": "111000110111011110001100110111010010110011110001111000000001000001000001122112111111121221121221221122221211112111222112122222222112112122121122111111111111111111111111111111111", "positions_angstrom": [[6.225, 5.66, 16.505], [1.629, 10.478, 11.889], [7.047, 2.542, 10.078], [8.991, 2.382, 6.333], [5.299, 9.043, 7.233], [9.316, 6.219, 5.247], [5.44, 6.016, 11.735], [6.945, 9.331, 12.816], [4.609, 7.704, 7.815], [5.214, 2.586, 13.691], [7.46, 2.997, 11.603], [1.794, 9.376, 8.977], [9.418, 9.768, 7.595], [6.419, 2.354, 12.629], [6.914, 5.642, 9.612], [1.571, 6.77, 9.953], [4.232, 5.092, 9.684], [3.86, 3.095, 8.121], [1.38, 1.75, 6.692], [6.755, 5.609, 5.24], [3.94, 4.185, 16.587], [4.87, 7.527, 9.425], [10.026, 8.776, 5.246], [5.055, 3.831, 5.981], [5.731, 3.726, 14.725], [8.967, 0.847, 9.76], [8.08, 2.36, 7.687], [5.434, 6.122, 10.12], [0.713, 5.37, 10.202], [7.33, 7.784, 12.533], [10.437, 7.407, 7.445], [7.841, 5.692, 14.155], [5.292, 5.45, 5.913], [2.692, 6.386, 6.264], [2.396, 0.387, 9.132], [8.342, 5.941, 8.873], [2.151, 9.949, 17.113], [9.72, 5.446, 9.575], [0.071, 2.704, 6.606], [8.96, 0.892, 5.629], [1.796, 4.268, 9.611], [1.264, 8.343, 10.113], [0.595, 5.115, 11.781], [9.074, 0.685, 11.395], [9.948, 10.167, 6.097], [8.339, 5.241, 7.432], [8.464, 3.611, 5.414], [7.659, 1.474, 8.99], [7.867, 10.212, 11.758], [1.75, 8.866, 11.554], [7.799, 4.546, 11.912], [4.161, 2.634, 6.599], [5.199, 0.071, 7.747], [8.218, 5.172, 5.813], [0.951, 0.298, 6.094], [2.693, 2.35, 5.927], [10.4, 7.28, 5.814], [2.547, 5.174, 7.357], [3.906, 0.121, 8.726], [10.169, 8.535, 9.939], [8.208, 7.57, 8.714], [5.4, 6.366, 7.28], [3.919, 6.022, 5.23], [6.625, 0.3, 8.455], [1.715, 1.569, 8.256], [2.25, 0.84, 10.673], [4.995, 1.237, 6.621], [9.597, 8.398, 8.445], [3.162, 4.442, 8.685], [3.12, 7.67, 7.158], [1.366, 6.71, 5.413], [5.524, 4.176, 16.288], [10.415, 0.736, 15.342], [1.899, 9.86, 24.685], [1.9, 6.362, 24.689], [10.454, 4.674, 18.902], [4.125, 4.792, 20.626], [1.898, 2.86, 24.685], [6.606, 9.777, 18.785], [10.475, 7.865, 18.899], [4.409, 0.895, 20.492], [2.97, 6.476, 20.805], [0.151, 2.894, 20.937], [5.489, 6.435, 21.052], [5.42, 4.813, 19.138], [4.304, 4.613, 22.676], [9.153, 3.386, 16.162], [9.554, 4.618, 22.674], [3.05, 8.111, 24.261], [5.612, 9.701, 21.014], [0.147, 9.78, 21.013], [9.558, 8.11, 22.676], [9.005, 5.991, 16.977], [3.047, 1.111, 24.258], [6.825, 1.113, 22.872], [1.515, 6.341, 19.297], [0.464, 9.86, 23.156], [5.715, 6.362, 23.16], [4.12, 8.211, 20.559], [9.284, 8.242, 20.519], [9.551, 1.117, 22.673], [1.579, 4.613, 22.871], [9.59, 9.864, 24.624], [9.588, 2.865, 24.625], [5.917, 9.577, 16.826], [9.592, 6.362, 24.631], [7.982, 8.014, 18.749], [10.492, 8.447, 16.281], [1.278, 2.89, 19.146], [9.259, 4.705, 20.64], [6.829, 4.614, 22.87], [5.105, 2.898, 20.897], [7.996, 2.988, 20.941], [5.427, 7.891, 18.901], [4.3, 1.112, 22.675], [7.151, 6.362, 24.688], [4.341, 9.863, 24.633], [10.613, 5.656, 14.822], [9.667, 1.602, 16.96], [8.296, 1.113, 24.257], [2.986, 9.85, 21.009], [4.341, 6.36, 24.629], [8.3, 8.111, 24.259], [1.584, 8.112, 22.869], [3.047, 4.61, 24.259], [7.148, 2.864, 24.686], [6.831, 8.111, 22.871], [5.711, 2.863, 23.159], [7.15, 9.861, 24.686], [9.151, 1.347, 20.486], [1.422, 3.67, 13.924], [5.712, 9.861, 23.16], [8.227, 10.05, 20.222], [8.146, 6.475, 20.837], [0.462, 2.863, 23.156], [0.198, 6.298, 21.005], [8.298, 4.613, 24.259], [1.576, 1.112, 22.869], [6.643, 3.089, 19.176], [0.464, 6.363, 23.16], [4.33, 10.077, 18.821], [6.714, 6.41, 19.38], [4.306, 8.118, 22.678], [4.338, 2.862, 24.628], [7.692, 6.301, 15.769], [7.04, 6.069, 12.61], [1.915, 6.215, 17.345], [1.634, 9.991, 19.289], [0.998, 2.779, 17.214], [2.453, 0.154, 13.238], [3.064, 5.802, 14.264], [7.924, 4.799, 18.967], [9.297, 7.728, 17.376], [2.702, 1.605, 19.654], [2.504, 4.415, 19.517], [6.286, 3.106, 17.239], [8.225, 10.564, 17.219], [9.798, 4.317, 13.729], [7.44, 9.637, 15.909], [4.022, 3.196, 12.759], [2.686, 8.062, 19.018], [3.546, 9.101, 15.009], [7.408, 9.931, 14.246], [6.202, 1.158, 19.366], [7.947, 7.988, 16.11], [4.752, 1.24, 14.405], [1.14, 9.608, 15.163], [2.855, 4.865, 12.572], [8.886, 2.226, 11.967], [4.17, 10.24, 13.767], [5.342, 9.574, 12.673], [1.974, 4.664, 15.914], [10.532, 0.257, 11.986], [3.964, 8.691, 17.072], [8.656, 2.494, 18.617], [10.559, 1.046, 18.92], [9.112, 4.375, 17.654]]}, "run_times": ["melt and quench of 2 cells with the learned potential PET-MAD, 64 runs (177 atoms): 2,208 to 4,843 s each on 4 vCPUs (AMD EPYC, Intel Xeon).", "r²SCAN relaxation, 127 runs (177 atoms): 506 to 12,526 s each on 16 vCPUs (AMD EPYC, Intel Xeon).", "HSE06 single point, 4 runs (177 atoms): 598 to 713 s each on 16 vCPUs (AMD EPYC).", "r²SCAN relaxation, with no result as it passed its time limit: 21,604 s on 16 vCPUs (AMD EPYC)."]}